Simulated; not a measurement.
{"formula": "Mg2IrAg", "space_group": "Fm-3m", "property": "optical response and colour of a metal", "method": {"name": "r²SCAN", "program": "dft", "known_error": "In our tests on 21 metals, its reflectance near 633 nm missed the measured one by 4 percentage points in the median, but by 19 to 28 in copper, TiN and AuAl₂, and in an earlier test by 38 in VN."}, "notes": ["The spectrum is that of independent particles, without local fields or spin–orbit coupling. The free electrons' damping isn't calculated, but taken as 0.1 eV. The transitions between bands are smeared by 0.1 eV, and their lifetimes, which would smooth peaks and dips, are left out.", "A reflectance is a flat surface's at normal incidence, and the colour is that of its mirror reflection in daylight. They and ε are means over polarisations. The film is free-standing and has that mean ε, and the sunlight is AM1.5G. The sphere is far smaller than the wavelength, and a value for a range is a mean over photon energy. The dip is the lowest clear local minimum from 390 to 750 nm, and its place is only rough.", "r²SCAN puts the filled d bands of Ag too high, so any transitions from them begin too low, in a true metal by some tenths of an eV.", "The lowest plasmon is taken as the first energy at which ε₁ rises through zero with an ε₂ under 2, or under 5 if that zero is sharp. The strongest peak of energy loss can lie far higher. Over 8 eV ε₁ often grazes zero, so the plasmon can be many eV wide, and another zero could have counted. Its energy hasn't been tested against measurement."], "structure": {"cell": {"a": 6.352}, "sites": [["Mg", "8c", 0.25, 0.25, 0.25], ["Ir", "4a", 0, 0, 0], ["Ag", "4b", 0.5, 0.5, 0.5]], "relaxed_in": "r²SCAN", "starting_structure": "a calculated one from the Materials Project"}, "values": {"unscreened_plasma_energy_of_free_electrons_eV": 6.41, "lowest_plasmon_eV": 11.31, "interband_onset_eV": null, "reflectance_percent": {"450 nm": 54, "550 nm": 65, "633 nm": 70, "650 nm": 69}, "permittivity_at_633_nm": {"ε1": -13, "ε2": 14}, "dip_in_reflectance": {"wavelength_nm": 420, "reflectance_percent": 50}, "interband_ε2": {"0.5 eV": 84, "0.75 eV": 38, "1 eV": 28, "1.25 eV": 26, "1.5 eV": 17, "2 eV": 13, "3 eV": 9.8, "5 eV": 3.0}, "plasmonic_quality_−ε1/ε2_at_633_nm": 0.88, "colour_CIELAB": {"L*": 85, "a*": 1, "b*": 10, "C*": 10}, "sunlight_absorbed_by_an_opaque_piece_percent": 28, "daylight_through_a_10_nm_film_percent": 33, "absorption_of_a_small_sphere_in_water_um2_per_um3": {"400 to 700 nm": 23, "700 to 1350 nm": 3.9}, "mean_interband_ε2_from_800_to_2500_nm": 35}, "ground_state": {"method": "r²SCAN", "program": "dft", "energy_above_hull_meV_per_atom": 16, "magnetic_order": "none"}, "notes_on_the_results": {"notes": ["The mean ε₁ first rises through zero at 5.88 eV, but with an ε₂ of 2.3 that is too damped to count as a plasmon. With such a loss a zero counts only if its width is under a fifth of its energy, and this one's width is 1.58 eV. The lowest zero that is sharp, or has little loss, is the plasmon at 11.31 eV.", "Up to 8 eV, the mean ε₂ of the transitions between bands has a local peak of 4.3 at 7.6 eV. It is already over 1 at 0.3 eV, the lowest energy that is looked at, so no onset is given. A clear window, in which it stays under 1 just above the plasmon, is looked for only where the plasmon lies under 5 eV.", "Between 0.5 and 5 eV, a small sphere of it in water absorbs with its most prominent peak at 4.84 eV, where its cross-section for each volume is 139 μm² per μm³ and ε is −2.3 + 3.3i. The sphere's plasmon needs ε₁ near −3.5 and a small ε₂.", "The remaining notes are on the crystal's structure and ground state.", "The crystal lies 16 meV per atom above another structure of this formula, one from OQMD in space group P4/mmm."]}, "run_times": {"this_property": ["r²SCAN single point with independent-particle optics (4 atoms, 1,024 k-points, 55 bands, k·p interpolation between the k-points): 18 s on 4 vCPUs (AMD EPYC)."]}}